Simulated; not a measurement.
{"formula": "IrO(Se2O5)(SeO3)", "space_group": "Cc", "property": "magnetic ground state among collinear orders", "method": {"name": "r²SCAN+rVV10", "program": "The DFT code, and the DFT code for spin–orbit coupling, in r²SCAN's locally collinear form", "known_error": "On insulators without a U in our tests, it told rightly whether a magnet has a net moment or is an antiferromagnet in 124 of 135, missed measured ordered moments by 0.4 μB on average, and gave an order to 9 of 22 that really have none. Its competing phases and elements may have used any of our builds. Put on one zero, their energies agreed within 0.13 meV per atom in nine of ten, but about one magnetic run in fifty ended in another state."}, "notes": ["The moments are spins alone, and a site's is that within a sphere whose radius is about 0.4 of its atom's shortest bond. That holds only a third to three quarters of a 4d or 5d ion's spin.", "A label such as O2 counts that element's sites, in the structure's order.", "The values with spin–orbit coupling rest on a further run, with no atom moved and the spins started along c. All the others leave it out.", "The ground state's two gaps alone don't show whether spin–orbit coupling has inverted the bands.", "Without a U, the gap in r²SCAN+rVV10 of a compound with moments on an open d shell can be several times too narrow.", "The magnetic orders were compared without spin–orbit coupling, which is strong on Ir, and can change which is lowest."], "caution": "Some of these results are doubtful; see the notes after them.", "structure": {"cell": {"a": 13.622, "b": 6.416, "c": 9.042, "beta": 115.46}, "sites": [["Ir", "4a", 0, 0.2416, 0], ["Se", "4a", 0.1087, 0.1571, 0.3972], ["Se", "4a", 0.2632, 0.4385, 0.8318], ["Se", "4a", 0.3858, 0.0983, 0.1251], ["O", "4a", 0.0378, 0.0549, 0.4987], ["O", "4a", 0.1353, 0.3282, 0.0921], ["O", "4a", 0.1847, 0.0262, 0.8783], ["O", "4a", 0.2873, 0.2914, 0.7071], ["O", "4a", 0.3465, 0.3467, 0.0422], ["O", "4a", 0.3459, 0.3366, 0.3687], ["O", "4a", 0.4425, 0.0277, 0.9946], ["O", "4a", 0.4907, 0.3094, 0.7025], ["O", "4a", 0.5022, 0.1919, 0.2829]], "relaxed_in": "r²SCAN+rVV10", "starting_structure": "a calculated one from the Alexandria database"}, "values": {"magnetic_order": "ferromagnetic", "kind_of_order_is_decided_in_this_method": true, "net_moment_μB_per_formula_unit": 1.0, "magnetisation_T": 0.065, "site_moments_μB": {"Ir": 0.31, "O2": 0.5, "O6": 0.04, "O8": -0.12}, "with_spin_orbit": {"sizes_of_spin_moments_μB": {"Ir": 0.23, "O": {"from": 0.0, "to": 0.34}}, "net_spin_moment_μB_per_formula_unit": 0.75}, "without_it_on_the_same_k_points": {"sizes_of_spin_moments_μB": {"Ir": 0.31, "O": {"from": 0.0, "to": 0.51}}, "net_spin_moment_μB_per_formula_unit": 1.0}, "list_of_orders": [{"order": "parallel spins", "energy_meV_per_magnetic_atom": 0}, {"order": "spins opposed in none of the Ir–Ir pairs at 5.48 Å, none at 5.61 Å and all at 6.35 Å", "energy_meV_per_magnetic_atom": 2.8}, {"order": "spins opposed in none of the Ir–Ir pairs at 5.48 Å, all at 5.61 Å and half at 6.35 Å", "energy_meV_per_magnetic_atom": 3.3}, {"order": "spins opposed in half of the Ir–Ir pairs at 5.48 Å, half at 5.61 Å and half at 6.35 Å", "energy_meV_per_magnetic_atom": 14.3}, {"order": "spins opposed in all of the Ir–Ir pairs at 5.48 Å, all at 5.61 Å and all at 6.35 Å", "energy_meV_per_magnetic_atom": 25}]}, "ground_state": {"method": "r²SCAN+rVV10", "program": "The DFT code, and the DFT code for spin–orbit coupling, in r²SCAN's locally collinear form", "energy_above_hull_meV_per_atom": 110}, "notes_on_the_results": {"notes": ["By their coarse meshes of k-points, the list's energies can be several meV off.", "This is the lowest state found from 15 collinear starts. The list's distances and energies, per Ir, are from rougher runs with fewer k-points, on the structure relaxed from parallel spins. The list leaves out further states, from +15.8 up.", "The two runs' gaps are 0.16 eV with the coupling and 0.11 eV without it. The gap with the coupling is given as it stands, so its difference from the ground state's own gap includes the change of PAW data. The run with the coupling was started afresh, and also from larger moments. The starts ended within 0.1 meV per atom of each other, and the first is given. The spins' common axis was held where it started, and another may be lower in energy.", "With spin–orbit coupling, Ir's spin density can point many ways within each atom, and r²SCAN has no unique form for that. The run with it takes the locally collinear form, which follows the spin's direction at each point. The gap and Ir's spin can depend strongly on that choice, and on the code. The projected form, which is the DFT code's default and takes only the spin along one axis, tends to give narrower gaps, and the multicollinear form wider ones. None is known to be the most accurate.", "The integral of the spin density's size, whatever its direction, is 1.22 μB per formula unit with the coupling and 1.65 without it."]}}